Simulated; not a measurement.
{"formula": "Mg2Rh4Zn2B", "space_group": "I4/mmm", "property": "plasma frequency and Fermi velocity", "method": {"name": "r²SCAN", "program": "The DFT code and BoltzTraP2 26.3.1", "known_error": "In our tests on 28 metals, its plasma frequencies missed the measured ones by 13% in the median and were mostly too high, most of all in the magnets Fe and FeSn, at 1.7 and 2.6 times the measured."}, "notes": ["BoltzTraP2 interpolated the bands from 405 irreducible k-points. The sums over the Fermi surface are at 300 K, without spin–orbit coupling. The plasma frequency is Drude's, unscreened. All electrons are taken to have one mean free path λ, which isn't calculated. Correlations that make electrons heavier are left out."], "structure": {"cell": {"a": 5.764, "c": 7.385}, "sites": [["Mg", "4d", 0, 0.5, 0.25], ["Rh", "8h", 0.2493, 0.2493, 0], ["Zn", "4e", 0, 0, 0.2845], ["B", "2a", 0, 0, 0]], "relaxed_in": "r²SCAN", "starting_structure": "a calculated one from the Alexandria database"}, "values": {"plasma_frequency_eV": 4.29, "rms_fermi_velocity_1e5_m_per_s": 5.89, "resistivity_times_mean_free_path_1e-16_ohm_m2": 16.5, "lowest_plasma_frequency_eV": 4.24, "highest_plasma_frequency_eV": 4.41, "resistivity_times_mean_free_path_along_best_axis_1e-16_ohm_m2": 14.9, "resistivity_times_mean_free_path_along_worst_axis_1e-16_ohm_m2": 17.4}, "ground_state": {"method": "r²SCAN", "program": "dft", "energy_above_hull_meV_per_atom": 74, "magnetic_order": "none"}, "notes_on_the_results": {"notes": ["The plasma frequency is 4.24 eV in the ab plane and 4.41 along c, with a root mean square of 4.29. On their own k-mesh, these sums have 0.28 states per eV and atom at the Fermi level.", "The resistivity times λ is 17.4 × 10⁻¹⁶ Ω m² in the ab plane and 14.9 along c, with a harmonic mean of 16.5."]}, "run_times": {"this_property": ["r²SCAN single point with band energies, 2 runs (9 atoms, 7×7×7 k-mesh): 10 s (bands at 66 k-points) and 13 s (bands at 163 k-points) on 4 vCPUs (AMD EPYC).", "r²SCAN single point with band energies, 3 runs (9 atoms, 7×7×7 k-mesh): from 9 s (bands at 405 k-points) to 11 s (bands at 320 k-points) on 16 vCPUs (AMD EPYC), summing to 31 s.", "BoltzTraP2, band interpolation and Boltzmann transport, 3 runs (9 atoms): from 6 s (6 bands, 66 irreducible k-points) to 7 s (8 bands, 405 irreducible k-points) on 4 vCPUs (AMD EPYC), summing to 19 s.", "Together these used 11 vCPU-minutes."]}}